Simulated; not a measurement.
{"series": "A free film of polar orthorhombic (Pca2₁) HfO2 with (101) faces, 8 layers of cations thick, at its crystal's own lattice, with n × (O replaced by NH) on each face of the cell", "what_changes": "the number n", "about": "These values are gathered from the members' own records, and the series may have further members that aren't given here. A pair of members is compared in the methods that have both. The methods disagree on it if two put it in opposite orders, each by more than any stated margin, and it's otherwise too close to tell if one is within that margin. Signs are counted likewise. A percentage is null where the mean size is within the margin. Agreement between methods doesn't show that they're right.", "quantities": [{"quantity": "the film's energy over the compound's usual crystal, against free NH3 and H2O at 0 K, in meV per cation", "methods_and_checks": ["Single points, in VASP unless another code is named, on r²SCAN+rVV10 structures that the learned potential PET-MAD searched, at 0 K with static nuclei. One-shot HSE06 is HSE06's energy and levels on r²SCAN+rVV10's orbitals, without self-consistency. It hasn't been checked against measurements. A search with twice the effort, from another seed, found a lower form, by over 0.02 J/m², in 3 of 34 films with an ending or moved ions that keep their phase. The largest gain was 0.09 J/m², or 8% of their mean surface energy. The records give the forms so found, but a film with no such start may have missed as much."], "members": [{"member": "n = 1", "note": "A film that we count as having left this phase is 0.07 J/m² lower in r²SCAN+rVV10. Its faces have over 11 μC/cm² of uncancelled charge. The bare film that its change counts from is only metastable, 0.27 J/m² over one that has left the phase, in r²SCAN+rVV10.", "r²SCAN+rVV10": 835.9, "r²SCAN": 781.0, "PBEsol": 721.3, "LDA": 774.0, "one-shot HSE06": 729.9, "HSE06": 728.0}, {"member": "n = 3", "note": "A film that we count as having left this phase is 0.18 J/m² lower in r²SCAN+rVV10. Its faces have over 11 μC/cm² of uncancelled charge. Any faces with which it leaves its phase are passed over, so its faces needn't be those that it has at other thicknesses. The bare film that its change counts from is only metastable, 0.27 J/m² over one that has left the phase, in r²SCAN+rVV10.", "r²SCAN+rVV10": 1064.8, "r²SCAN": 1009.1, "PBEsol": 930.7, "LDA": 1001.9, "one-shot HSE06": 929.5, "HSE06": 927.1}], "agreement": {"margin": 3.0, "all methods": {"on_each_member's_sign": {"agree": 2, "disagree": 0}, "on_each_pair's_order": {"agree": 1, "disagree": 0}}, "r²SCAN against r²SCAN+rVV10": {"on_each_member's_sign": {"agree": 2, "disagree": 0}, "on_each_pair's_order": {"agree": 1, "disagree": 0}, "mean_difference": -55.3, "mean_absolute_difference_as_percent_of_the_mean_size": 5.8, "mean_absolute_difference_in_changes_between_members_as_percent_of_their_mean_size": 0.3}, "PBEsol against r²SCAN+rVV10": {"on_each_member's_sign": {"agree": 2, "disagree": 0}, "on_each_pair's_order": {"agree": 1, "disagree": 0}, "mean_difference": -124.0, "mean_absolute_difference_as_percent_of_the_mean_size": 13.1, "mean_absolute_difference_in_changes_between_members_as_percent_of_their_mean_size": 8.5}, "LDA against r²SCAN+rVV10": {"on_each_member's_sign": {"agree": 2, "disagree": 0}, "on_each_pair's_order": {"agree": 1, "disagree": 0}, "mean_difference": -62.4, "mean_absolute_difference_as_percent_of_the_mean_size": 6.6, "mean_absolute_difference_in_changes_between_members_as_percent_of_their_mean_size": 0.4}, "one-shot HSE06 against r²SCAN+rVV10": {"on_each_member's_sign": {"agree": 2, "disagree": 0}, "on_each_pair's_order": {"agree": 1, "disagree": 0}, "mean_difference": -121.0, "mean_absolute_difference_as_percent_of_the_mean_size": 12.7, "mean_absolute_difference_in_changes_between_members_as_percent_of_their_mean_size": 12.8}, "HSE06 against r²SCAN+rVV10": {"on_each_member's_sign": {"agree": 2, "disagree": 0}, "on_each_pair's_order": {"agree": 1, "disagree": 0}, "mean_difference": -123.0, "mean_absolute_difference_as_percent_of_the_mean_size": 12.9, "mean_absolute_difference_in_changes_between_members_as_percent_of_their_mean_size": 13.0}}}, {"quantity": "the film's gap, in eV", "methods_and_checks": ["Single points, in VASP unless another code is named, on r²SCAN+rVV10 structures that the learned potential PET-MAD searched, at 0 K with static nuclei. One-shot HSE06 is HSE06's energy and levels on r²SCAN+rVV10's orbitals, without self-consistency. The crystals' ionisation energies in HSE06, one-shot or self-consistent, against 9 from photoemission on oxides and GaN: 7% off on average (our mark is 10%), and 3 are too large in size; the changes between them are 71% off (mark 50%), and 24 of 27 go the right way. This missed our marks. A search with twice the effort, from another seed, found a lower form, by over 0.02 J/m², in 3 of 34 films with an ending or moved ions that keep their phase. The largest gain was 0.09 J/m², or 8% of their mean surface energy. The records give the forms so found, but a film with no such start may have missed as much. With hydrogen on the faces, the levels depend on which of several nearly tied arrangements is lowest. In 33 of our first 94 watered films with several forms, those within 0.1 eV of each other differed by over 0.5 eV in the vacuum's step, and by up to 1.9 eV, or 30% of an ionisation energy. One-shot gaps are wider than self-consistent ones by 10% in TiO2, 32% in CeO2, and within 5% of them in our other compounds that had both."], "members": [{"member": "n = 1", "note": "A film that we count as having left this phase is 0.07 J/m² lower in r²SCAN+rVV10. Its faces have over 11 μC/cm² of uncancelled charge. The bare film that its change counts from is only metastable, 0.27 J/m² over one that has left the phase, in r²SCAN+rVV10.", "r²SCAN+rVV10": 2.71, "one-shot HSE06": 3.7, "HSE06": 3.5}, {"member": "n = 3", "note": "A film that we count as having left this phase is 0.18 J/m² lower in r²SCAN+rVV10. Its faces have over 11 μC/cm² of uncancelled charge. Any faces with which it leaves its phase are passed over, so its faces needn't be those that it has at other thicknesses. The bare film that its change counts from is only metastable, 0.27 J/m² over one that has left the phase, in r²SCAN+rVV10.", "r²SCAN+rVV10": 2.64, "one-shot HSE06": 3.45, "HSE06": 3.26}], "agreement": {"margin": 0.05, "all methods": {"on_each_member's_sign": {"agree": 2, "disagree": 0}, "on_each_pair's_order": {"agree": 1, "disagree": 0}}, "one-shot HSE06 against r²SCAN+rVV10": {"on_each_member's_sign": {"agree": 2, "disagree": 0}, "on_each_pair's_order": {"agree": 1, "disagree": 0}, "mean_difference": 0.9, "mean_absolute_difference_as_percent_of_the_mean_size": 33.6, "mean_absolute_difference_in_changes_between_members_as_percent_of_their_mean_size": 257.1}, "HSE06 against r²SCAN+rVV10": {"on_each_member's_sign": {"agree": 2, "disagree": 0}, "on_each_pair's_order": {"agree": 1, "disagree": 0}, "mean_difference": 0.705, "mean_absolute_difference_as_percent_of_the_mean_size": 26.4, "mean_absolute_difference_in_changes_between_members_as_percent_of_their_mean_size": 242.9}}}, {"quantity": "the energy of the change from the bare film, against free NH3 and H2O at 0 K, in eV for each (O replaced by NH)", "methods_and_checks": ["Single points, in VASP unless another code is named, on r²SCAN+rVV10 structures that the learned potential PET-MAD searched, at 0 K with static nuclei. One-shot HSE06 is HSE06's energy and levels on r²SCAN+rVV10's orbitals, without self-consistency. It hasn't been checked against measurements. A search with twice the effort, from another seed, found a lower form, by over 0.02 J/m², in 3 of 34 films with an ending or moved ions that keep their phase. The largest gain was 0.09 J/m², or 8% of their mean surface energy. The records give the forms so found, but a film with no such start may have missed as much."], "members": [{"member": "n = 1", "note": "A film that we count as having left this phase is 0.07 J/m² lower in r²SCAN+rVV10. Its faces have over 11 μC/cm² of uncancelled charge. The bare film that its change counts from is only metastable, 0.27 J/m² over one that has left the phase, in r²SCAN+rVV10.", "r²SCAN+rVV10": 0.945, "r²SCAN": 0.988, "PBEsol": 0.816, "LDA": 0.792, "one-shot HSE06": 0.878, "HSE06": 0.876}, {"member": "n = 3", "note": "A film that we count as having left this phase is 0.18 J/m² lower in r²SCAN+rVV10. Its faces have over 11 μC/cm² of uncancelled charge. Any faces with which it leaves its phase are passed over, so its faces needn't be those that it has at other thicknesses. The bare film that its change counts from is only metastable, 0.27 J/m² over one that has left the phase, in r²SCAN+rVV10.", "r²SCAN+rVV10": 0.926, "r²SCAN": 0.938, "PBEsol": 0.83, "LDA": 0.872, "one-shot HSE06": 0.825, "HSE06": 0.823}], "agreement": {"margin": 0.03, "all methods": {"on_each_member's_sign": {"agree": 2, "disagree": 0}, "on_each_pair's_order": {"agree": 0, "disagree": 1}}, "r²SCAN against r²SCAN+rVV10": {"on_each_member's_sign": {"agree": 2, "disagree": 0}, "on_each_pair's_order": {"agree": 0, "disagree": 0, "too_close_to_tell": 1}, "mean_difference": 0.0275, "mean_absolute_difference_as_percent_of_the_mean_size": 2.9, "mean_absolute_difference_in_changes_between_members_as_percent_of_their_mean_size": null}, "PBEsol against r²SCAN+rVV10": {"on_each_member's_sign": {"agree": 2, "disagree": 0}, "on_each_pair's_order": {"agree": 0, "disagree": 0, "too_close_to_tell": 1}, "mean_difference": -0.113, "mean_absolute_difference_as_percent_of_the_mean_size": 12.0, "mean_absolute_difference_in_changes_between_members_as_percent_of_their_mean_size": null}, "LDA against r²SCAN+rVV10": {"on_each_member's_sign": {"agree": 2, "disagree": 0}, "on_each_pair's_order": {"agree": 0, "disagree": 0, "too_close_to_tell": 1}, "mean_difference": -0.103, "mean_absolute_difference_as_percent_of_the_mean_size": 11.1, "mean_absolute_difference_in_changes_between_members_as_percent_of_their_mean_size": null}, "one-shot HSE06 against r²SCAN+rVV10": {"on_each_member's_sign": {"agree": 2, "disagree": 0}, "on_each_pair's_order": {"agree": 0, "disagree": 0, "too_close_to_tell": 1}, "mean_difference": -0.084, "mean_absolute_difference_as_percent_of_the_mean_size": 9.0, "mean_absolute_difference_in_changes_between_members_as_percent_of_their_mean_size": null}, "HSE06 against r²SCAN+rVV10": {"on_each_member's_sign": {"agree": 2, "disagree": 0}, "on_each_pair's_order": {"agree": 0, "disagree": 0, "too_close_to_tell": 1}, "mean_difference": -0.086, "mean_absolute_difference_as_percent_of_the_mean_size": 9.2, "mean_absolute_difference_in_changes_between_members_as_percent_of_their_mean_size": null}}}, {"quantity": "the vacuum's level beside the polarisation's negative face, over that beside its positive one, in eV", "methods_and_checks": ["Single points, in VASP unless another code is named, on r²SCAN+rVV10 structures that the learned potential PET-MAD searched, at 0 K with static nuclei. One-shot HSE06 is HSE06's energy and levels on r²SCAN+rVV10's orbitals, without self-consistency. It hasn't been checked against measurements. A search with twice the effort, from another seed, found a lower form, by over 0.02 J/m², in 3 of 34 films with an ending or moved ions that keep their phase. The largest gain was 0.09 J/m², or 8% of their mean surface energy. The records give the forms so found, but a film with no such start may have missed as much. With hydrogen on the faces, the levels depend on which of several nearly tied arrangements is lowest. In 33 of our first 94 watered films with several forms, those within 0.1 eV of each other differed by over 0.5 eV in the vacuum's step, and by up to 1.9 eV, or 30% of an ionisation energy."], "members": [{"member": "n = 1", "note": "A film that we count as having left this phase is 0.07 J/m² lower in r²SCAN+rVV10. Its faces have over 11 μC/cm² of uncancelled charge. The bare film that its change counts from is only metastable, 0.27 J/m² over one that has left the phase, in r²SCAN+rVV10.", "r²SCAN+rVV10": 1.87, "r²SCAN": 1.88, "PBEsol": 1.73, "LDA": 1.75}, {"member": "n = 3", "note": "A film that we count as having left this phase is 0.18 J/m² lower in r²SCAN+rVV10. Its faces have over 11 μC/cm² of uncancelled charge. Any faces with which it leaves its phase are passed over, so its faces needn't be those that it has at other thicknesses. The bare film that its change counts from is only metastable, 0.27 J/m² over one that has left the phase, in r²SCAN+rVV10.", "r²SCAN+rVV10": 1.85, "r²SCAN": 1.86, "PBEsol": 1.67, "LDA": 1.64}], "agreement": {"margin": 0.05, "all methods": {"on_each_member's_sign": {"agree": 2, "disagree": 0}, "on_each_pair's_order": {"agree": 0, "disagree": 0, "too_close_to_tell": 1}}, "r²SCAN against r²SCAN+rVV10": {"on_each_member's_sign": {"agree": 2, "disagree": 0}, "on_each_pair's_order": {"agree": 0, "disagree": 0, "too_close_to_tell": 1}, "mean_difference": 0.01, "mean_absolute_difference_as_percent_of_the_mean_size": 0.5, "mean_absolute_difference_in_changes_between_members_as_percent_of_their_mean_size": null}, "PBEsol against r²SCAN+rVV10": {"on_each_member's_sign": {"agree": 2, "disagree": 0}, "on_each_pair's_order": {"agree": 0, "disagree": 0, "too_close_to_tell": 1}, "mean_difference": -0.16, "mean_absolute_difference_as_percent_of_the_mean_size": 8.6, "mean_absolute_difference_in_changes_between_members_as_percent_of_their_mean_size": null}, "LDA against r²SCAN+rVV10": {"on_each_member's_sign": {"agree": 2, "disagree": 0}, "on_each_pair's_order": {"agree": 0, "disagree": 0, "too_close_to_tell": 1}, "mean_difference": -0.165, "mean_absolute_difference_as_percent_of_the_mean_size": 8.9, "mean_absolute_difference_in_changes_between_members_as_percent_of_their_mean_size": null}}}, {"quantity": "the polar shift in the film's middle, as a percentage of the crystal's", "methods_and_checks": ["Single points, in VASP unless another code is named, on r²SCAN+rVV10 structures that the learned potential PET-MAD searched, at 0 K with static nuclei. One-shot HSE06 is HSE06's energy and levels on r²SCAN+rVV10's orbitals, without self-consistency. It hasn't been checked against measurements. A search with twice the effort, from another seed, found a lower form, by over 0.02 J/m², in 3 of 34 films with an ending or moved ions that keep their phase. The largest gain was 0.09 J/m², or 8% of their mean surface energy. The records give the forms so found, but a film with no such start may have missed as much. With hydrogen on the faces, the levels depend on which of several nearly tied arrangements is lowest. In 33 of our first 94 watered films with several forms, those within 0.1 eV of each other differed by over 0.5 eV in the vacuum's step, and by up to 1.9 eV, or 30% of an ionisation energy."], "members": [{"member": "n = 1", "note": "A film that we count as having left this phase is 0.07 J/m² lower in r²SCAN+rVV10. Its faces have over 11 μC/cm² of uncancelled charge. The bare film that its change counts from is only metastable, 0.27 J/m² over one that has left the phase, in r²SCAN+rVV10.", "r²SCAN+rVV10": 57.0}, {"member": "n = 3", "note": "A film that we count as having left this phase is 0.18 J/m² lower in r²SCAN+rVV10. Its faces have over 11 μC/cm² of uncancelled charge. Any faces with which it leaves its phase are passed over, so its faces needn't be those that it has at other thicknesses. The bare film that its change counts from is only metastable, 0.27 J/m² over one that has left the phase, in r²SCAN+rVV10.", "r²SCAN+rVV10": 47.0}]}]}